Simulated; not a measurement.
{"formula": "InSiTe3", "space_group": "P-31m", "property": "point defect", "of": {"defect": "As on Te's site"}, "method": {"name": "r²SCAN+rVV10 supercell at one k-point, searched from several starting structures in PBEsol, corrected for its size, and set against HSE06's band edges", "program": "VASP 6.6.1, with our DFT code for the band edges and the permittivity, and pydefect 0.10.1 for the correction", "known_error": "Twenty-four acceptors' levels were 0.26 eV from measured ones on average, and mostly too deep; formation energies were 0.5 eV off for Schottky and Frenkel pairs, nearly all in halides, and a like calculation of neutral oxygen vacancies was 0.8 eV off."}, "notes": ["Charges from +1 to −1 were calculated, in a supercell of 50 atoms whose images lie 10.1 Å apart. There, at one mean-value k-point, away from Γ, VASP relaxed six defect structures with PBEsol, and then, with r²SCAN+rVV10, the best at each charge that the defect held. A relaxation stops, often at its first step in the second functional, once it is predicted to gain under 4 meV more in the first or 8 meV in the second, and that gain is counted. One that runs out of steps may have up to 50 meV left. The size correction (after Kumagai and Oba) uses a static permittivity of 9 to 21 by axis.", "Only the nearest neighbours are listed, so longer bonds may be left out.", "The remaining notes are on the crystal's structure and ground state.", "Without spin–orbit coupling, a narrow gap in r²SCAN+rVV10 of a compound of Sb, Te, Hg or Tl can be too wide as well as too narrow.", "With spin–orbit coupling a gap in r²SCAN+rVV10 is usually too narrow, so it needn't be nearer the real one than the gap without."], "caution": "Some of these results are doubtful; see the notes after them.", "values": {"host_band_gap_eV": 0.95, "stable_charges": [0, -1], "transition_levels": [{"charges": "0/-1", "above_valence_band_eV": 0.02, "below_conduction_band_eV": 0.93, "kind": "shallow acceptor"}], "formation_energy_with_fermi_level_at_valence_band_top_eV": {"0": 1.25, "-1": 1.27}, "formation_energy_with_fermi_level_in_mid_gap_eV": 0.79, "growth_for_these_energies": {"favours_the_defect": "most", "chemical_potentials_from_elements_at_0_K_eV": {"As": -0.09, "Te": -0.2}, "in_equilibrium_with": ["solid In₂Te₃ from our own calculations", "solid SiAs (structure by analogy)", "solid SiAs₂ from the Materials Project"]}}, "structure": {"cell": {"a": 7.076, "c": 7.212}, "sites": [["In", "2c", "1/3", "2/3", 0], ["Si", "2e", 0, 0, 0.1602], ["Te", "6k", 0.3389, 0, 0.2627]], "relaxed_in": "r²SCAN+rVV10", "starting_structure": "a calculated one from the Materials Project"}, "ground_state": {"method": "r²SCAN+rVV10", "program": "our DFT code", "energy_above_hull_meV_per_atom": 0, "magnetic_order": "none"}, "notes_on_the_results": {"notes": ["Aligned by the mean electrostatic potential, HSE06's valence-band top lies 0.20 eV below r²SCAN+rVV10's, and its conduction-band bottom 0.11 eV above r²SCAN+rVV10's, whose gap is 0.64 eV with the supercell's settings. These values leave out spin–orbit coupling, which narrows the ground state's gap by 0.10 eV. Unless it is said below, a deep level stays put while those edges move, so its depth changes by that edge's shift.", "The level (0/−1) is shallow: no deeper state of its hole was found by a search that began in PBEsol, and a hydrogen-like model with a calculated band mass of 0.42 free-electron masses binds it by roughly 0.022 eV.", "At a charge of −1, it has 1 Si at 2.34 Å and 2 In at 2.73 Å, where Te had 1 Si at 2.51 Å and 2 In at 3.01 Å.", "With the Fermi level at the valence-band top, the formation energy is 1.60 eV at a charge of +1. By these runs that charge is never stable, and in a larger cell the defect may not keep it."]}, "run_times": {"this_property": ["Our DFT code, r²SCAN single point, 2 runs (10 atoms): 5 s (4×4×4 k-mesh) and 7 s (150 k-points) on 4 vCPUs (AMD EPYC).", "Our DFT code, r²SCAN single point with band energies (10 atoms, 81 k-points, bands at 66 k-points): 5 s on 16 vCPUs (AMD EPYC).", "Our DFT code, r²SCAN single point with band energies, 4 runs (10 atoms): from 6 s (4×4×4 k-mesh, bands at 4 k-points) to 8 s (81 k-points, bands at 33 k-points) on 4 vCPUs (AMD EPYC), summing to 29 s.", "Our DFT code, HSE06 single point with band energies (10 atoms, 4×4×4 k-mesh, bands at 3 k-points): 86 s on 16 vCPUs (AMD EPYC).", "Our DFT code, r²SCAN DFPT Γ-point phonons, permittivity and Born charges with their ground state (10 atoms, 81 k-points, 192-point k-mesh for the density and further k-points of its own for the field's response): 76 s on 16 vCPUs (AMD EPYC).", "pydefect, finite-size charge corrections, 6 runs: 3 s each on 4 vCPUs (AMD EPYC), summing to 18 s.", "Its runs, timed or not, include those on the perfect crystal, and any on an element, but not those behind its hull of competing phases."]}}